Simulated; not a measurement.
{"formula": "TaVW", "space_group": "Imma", "property": "surface energy and work function", "of": {"face": "(0 1 1)", "terminations": ["Ta, with W at 0.53 Å beneath it as cut", "V2W, with Ta at 1.59 Å beneath it as cut"]}, "method": {"name": "r²SCAN on a slab", "program": "dft", "known_error": "In our r²SCAN tests, work functions were 0.2 eV too low on average and up to 0.7 (37 faces of 16 crystals), and five elements' mean surface energies within 21% of measurement; compounds' are untested."}, "notes": ["The surface stress is rough: in our test on one face of a metal, it went from 0.8 to 1.9 N/m with the mesh and the thickness.", "The cut breaks 26.3 Ta–V (3.01 to 3.04 Å), 13.2 Ta–W (3.01 to 3.02 Å), 8.8 V–W (2.57 Å), 4.4 Ta–Ta (3.17 Å) and 4.4 W–W (2.60 Å) bonds per nm², for the two new faces together.", "The slab's two sides differ, so its energy and stress are their means, and any pair of numbers is in the order of the terminations.", "The slab is bare and stoichiometric. A learned potential (PET-OMat) chose its cut and starting positions, from which r²SCAN relaxed it, with its middle held. A reconstruction may have been missed, and no other thickness was tried.", "The values leave out spin–orbit coupling."], "structure": {"cell": {"a": 5.106, "b": 5.2, "c": 7.267}, "sites": [["Ta", "4e", 0, 0.25, 0.6249], ["V", "4c", 0.25, 0.25, 0.25], ["W", "4a", 0, 0, 0]], "relaxed_in": "r²SCAN", "starting_structure": "a calculated one, made by putting other elements into a structure from the Materials Project or the Crystallography Open Database and relaxing it with the learned potential PET-OMat", "slab": {"atoms": 24, "thickness_A": 16.9, "surface_cell": {"a": 5.11, "b": 5.15, "gamma": 60.3}}}, "values": {"mean_surface_energy_J_per_m2": 3.5, "work_function_eV": [4.26, 4.87], "mean_tensile_surface_stress_averaged_over_directions_N_per_m": 3.8, "outer_atoms_move_out_from_slab_middle_A": [{"Ta": -0.27}, {"V": -0.08, "W": -0.08}]}, "ground_state": {"method": "r²SCAN", "program": "dft", "energy_above_hull_meV_per_atom": 12, "magnetic_order": "none"}, "run_times": {"this_property": ["The learned potential PET-OMat, first guess at the structure, which DFT may not use (6 atoms): 7 s on 4 vCPUs (Intel Xeon).", "The learned potential PET-OMat, screening and relaxations of candidate slabs, 4 runs (at most 112 atoms): from 42 s (1 face) to 2.4 min (12 faces) on 16 vCPUs, summing to 4.5 min.", "r²SCAN relaxation in a fixed cell, 2 runs (24 atoms, cell with vacuum, 6 steps): 2.1 min (49 k-points) and 4.0 min (56 k-points) on 4 vCPUs (Intel Xeon).", "r²SCAN relaxation in a fixed cell (48 atoms, 32 k-points, cell with vacuum, 7 steps): 2.8 min on 16 vCPUs (Intel Xeon).", "r²SCAN single point, 7 runs: from 52 s (6 atoms, 1,936 k-points) to 3.6 min (48 atoms, 66 k-points, cell with vacuum) on 4 vCPUs, summing to 12 min.", "r²SCAN relaxation in a fixed cell, 2 runs (cell with vacuum): 43 s (24 atoms, 64 k-points, 5 steps) and 4.0 min (48 atoms, 35 k-points, 7 steps) on 16 vCPUs (AMD EPYC).", "r²SCAN single point, 3 runs: from 46 s (12 atoms, 1,232 k-points) to 2.5 min (48 atoms, 77 k-points, cell with vacuum) on 16 vCPUs (AMD EPYC), summing to 4.1 min.", "Together these used 5.5 vCPU-hours.", "These runs were for 5 cuts of its faces together."]}}